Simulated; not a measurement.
{"formula": "ZrFeIrAl", "space_group": "F-43m", "property": "Bader charges", "method": {"name": "r²SCAN, with Bader's analysis of the density", "program": "our DFT code", "known_error": "In our tests on over 100 crystals, our DFT code's and VASP's mean charges of an element differed by 0.01 e in the median, and by about 0.3 e at most, in perchlorates, where our DFT code's match a calculation with all the electrons."}, "notes": ["A Bader charge is not an oxidation state: in a salt it's usually smaller, and in an alloy it also counts how the atoms share the space.", "Our own script averages the atoms' charges, and gives any maximum of the density on a bond between two like atoms of a non-metal or metalloid to those atoms.", "The values leave out spin–orbit coupling.", "The remaining notes are on the crystal's structure and ground state.", "r²SCAN puts the magnetic metals Cr, Fe and Co too low in energy beside many of their compounds, so one that has been made can seem unstable, most of all where that element is among its competing phases.", "In an intermetallic compound, boride, carbide or silicide of a transition metal, the gap in r²SCAN can be too wide as well as too narrow."], "values": {"mean_charges_e": {"Zr": 1.64, "Fe": -0.61, "Ir": -2.81, "Al": 1.78}, "mean_basin_volumes_Å3": {"Zr": 11.8, "Fe": 14.8, "Ir": 26.0, "Al": 6.6}}, "structure": {"cell": {"a": 6.183}, "sites": [["Zr", "4a", 0, 0, 0], ["Fe", "4c", 0.25, 0.25, 0.25], ["Ir", "4d", 0.75, 0.75, 0.75], ["Al", "4b", 0.5, 0.5, 0.5]], "relaxed_in": "r²SCAN", "starting_structure": "a calculated one from the Open Quantum Materials Database"}, "ground_state": {"method": "r²SCAN", "program": "our DFT code", "energy_above_hull_meV_per_atom": 122, "magnetic_order": "none"}, "run_times": {"this_property": ["Our DFT code, r²SCAN single point with Bader charges (4 atoms, 9×9×9 k-mesh): 6 s on 4 vCPUs (AMD EPYC)."]}}